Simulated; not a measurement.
{"formula": "SrZn2WN4", "space_group": "I-42m", "property": "band gap under pressure", "method": {"name": "r²SCAN, from cells of slightly less and more volume with the shape and atoms relaxed, at 0 K", "program": "dft", "known_error": "In our tests of r²SCAN on nine mostly stiff crystals without moments, the gap's dE/d ln V was on average 1.0 eV from the measured one and its dE/dP 7 meV per GPa, though a soft crystal's error per GPa can be many times that."}, "notes": ["The slopes leave out spin–orbit coupling, which can change them.", "The remaining notes are on the crystal's structure and ground state.", "The gap in r²SCAN is typically 20 to 30% too narrow, by our tests."], "structure": {"cell": {"a": 5.345, "c": 7.589}, "sites": [["Sr", "2a", 0, 0, 0], ["Zn", "4d", 0, 0.5, 0.25], ["W", "2b", 0, 0, 0.5], ["N", "8i", 0.1998, 0.1998, 0.3548]], "relaxed_in": "r²SCAN", "starting_structure": "a calculated one from the Alexandria database"}, "values": {"gap_slope_with_pressure_meV_per_GPa": 21.6, "gap_slope_with_log_volume_eV": -2.25, "least_direct_gap_slope_with_log_volume_eV": -1.97, "hydrostatic_bulk_modulus_GPa": 104}, "ground_state": {"method": "r²SCAN", "program": "dft", "energy_above_hull_meV_per_atom": 65, "band_gap_eV": 2.1, "band_gap_with_spin_orbit_eV": 2.1, "magnetic_order": "none"}, "notes_on_the_results": {"notes": ["With 2% less and more volume (steps of 0.02 in ln V), and the shape and atoms relaxed, the pressure changes by +2.16 and −1.99 GPa, which is a bulk modulus of 104 GPa. Each 1% of volume changes a by 0.03% and c by 0.94%.", "The r²SCAN gap changes by +46 meV when squeezed and by −44 meV when stretched, so dE/d ln V is −2.25 eV and dE/dP is 21.6 meV per GPa.", "The least direct gap changes by +39 meV when squeezed and by −40 meV when stretched, so its dE/d ln V is −1.97 eV and its dE/dP is 19.0 meV per GPa."]}, "run_times": {"this_property": ["r²SCAN relaxation in a fixed cell, 5 runs (8 atoms, 7×7×7 k-mesh): from 8 s (1 step) to 19 s (4 steps) on 4 vCPUs (AMD EPYC), summing to 71 s.", "r²SCAN single point with band energies, 3 runs (8 atoms): from 9 s (5×5×5 k-mesh, bands at 39 k-points) to 9 s (75 k-points, bands at 44 k-points) on 4 vCPUs (AMD EPYC), summing to 27 s.", "Together these used 6.5 vCPU-minutes."]}}